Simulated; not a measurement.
{"formula": "ZnIn6Sb2", "space_group": "P-62m", "property": "Mössbauer parameters", "of": {"nucleus": "121Sb"}, "method": {"name": "r²SCAN+rVV10", "program": "dft", "known_error": "In our tests its isomer shifts missed 16 measured ones by 0.5 mm/s on average, and its quadrupole couplings missed 83 measured ones of various elements, three of them Sb's, by 10% in the median."}, "notes": ["The parameters are for atoms at rest. Velocities are for the γ ray of 37.13 keV. The coupling is eQVzz, for the ground level's tabulated quadrupole moment Q of −543 mb (Stone, IAEA, INDC(NDS)-0833, 2021).", "The isomer shift is against InSb, from the density at the nucleus by a straight line that is fitted to the measured shifts of 16 sites. In our tests that line put InSb itself at +0.47 mm/s, and not at zero. How well it ranks similar crystals hasn't been tested.", "Spin–orbit coupling is left out, which can move the gradients at and beside In and Sb. In our tests it moved some heavy elements' by next to nothing, and Bi's in Bi₂Se₃ by over half."], "values": {"sites": {"Sb": {"isomer_shift_mm_per_s": -1.98, "quadrupole_coupling_mm_per_s": 3.23, "Vzz_1e21_V_per_m2": -7.37, "asymmetry": 0, "Vzz_axis": "along c"}}}, "structure": {"cell": {"a": 7.851, "c": 4.39}, "sites": [["Zn", "1a", 0, 0, 0], ["In", "3f", 0.3866, 0, 0], ["In", "3g", 0.7583, 0, 0.5], ["Sb", "2d", "1/3", "2/3", 0.5]], "relaxed_in": "r²SCAN+rVV10", "starting_structure": "a calculated one from the Alexandria database"}, "ground_state": {"method": "r²SCAN+rVV10", "program": "dft", "energy_above_hull_meV_per_atom": 124, "magnetic_order": "none"}, "notes_on_the_results": {"notes": ["By Löwdin's projections, Sb's valence shell holds 1.61 s and 3.28 p electrons, of which the p orbital along the axis of Vzz holds 1.16 electrons, and the two across it 1.06 each on average. These counts move charge from anions to cations, so they compare only between sites with like neighbours, and to about 0.03 electron. In our tests an imbalance of under 0.2 electron followed the gradient poorly. In a few test crystals an s electron was worth about −19 mm/s of shift, and a p electron +1."]}, "run_times": {"this_property": ["r²SCAN+rVV10 single point with electric field gradients, 2 runs (9 atoms): 16 s (960 k-points) and 30 s (2,299 k-points) on 16 vCPUs (Intel Xeon).", "r²SCAN+rVV10 single point (9 atoms, 588 k-points): 51 s on 4 vCPUs (Intel Xeon).", "Together these used 16 vCPU-minutes."]}}